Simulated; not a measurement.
{"formula": "RuMo2Te4", "space_group": "P1", "property": "relaxed structure and formation energy", "method": {"name": "r²SCAN+rVV10", "program": "dft", "known_error": "On compounds with a large volume per atom in our tests, it missed measured formation enthalpies by 0.06 eV per atom and volumes by 1.7% on average. Its competing phases and elements may have used any of our builds. Put on one zero, their energies agreed within 0.13 meV per atom in nine of ten, but about one magnetic run in fifty ended in another state."}, "notes": ["A learned potential took the relaxation's first steps, and DFT finished it. No distortion of lower symmetry was looked for, except any that an order of spins or orbitals brings, so the crystal may be unstable against one.", "The values with spin–orbit coupling rest on a further run, with no atom moved. All the others leave it out.", "The hull is built from a list of measured and predicted phases of these elements, in the same method. Most of those were relaxed by a learned potential and then loosely by DFT, which in a few left the potential's cell as it was.", "In our tests the cohesive energies of 22 transition metals missed by 0.4 eV per atom on average, and a compound carries its elements' errors in proportion.", "A label such as Ru1 counts that element's sites, in the structure's order.", "The formation energy is relative to hcp Ru, bcc Mo and trigonal Te.", "The relaxed crystal is itself among the listed phases, one from the Materials Project.", "Its two gaps alone don't show whether spin–orbit coupling has inverted the bands.", "With spin–orbit coupling a gap in r²SCAN+rVV10 is usually too narrow, unless the bands are inverted, so it needn't be nearer the real one than the gap without."], "caution": "Some of these results are doubtful; see the notes after them.", "values": {"formation_energy_eV_per_atom": -0.324, "energy_above_hull_meV_per_atom": 34, "cohesive_energy_eV_per_atom": 4.43, "band_gap_eV": 0.27, "gap_is_direct": false, "least_direct_gap_eV": 0.44, "density_g_per_cm3": 7.55, "volume_Å3_per_atom": 25.23, "magnetic_order": "none", "formation_energy_with_spin_orbit_eV_per_atom": -0.316, "band_gap_with_spin_orbit_eV": 0.12, "least_direct_gap_with_spin_orbit_eV": 0.31, "dimensions_of_bonding": 3, "is_polar": true, "nearest_neighbours_Å": {"Mo–Mo": 2.63, "Ru–Te": 2.64, "Mo–Te": 2.7}, "neighbours": {"Ru1 and Ru2": "5 Te at 2.64 to 2.79 Å, 3 Mo at 2.69 to 2.78 Å and 1 Ru at 2.73 Å", "Mo1 and Mo4": "3 Mo at 2.63 to 2.70 Å, 5 Te at 2.70 to 2.84 Å and 1 Ru at 2.75 to 2.78 Å", "Mo2 and Mo3": "2 Ru at 2.69 to 2.75 Å, 2 Mo at 2.64 to 2.70 Å and 5 Te at 2.70 to 2.85 Å", "Te1": "3 Mo (1 at 2.70, 1 at 2.72 and 1 at 2.82 Å) and 1 Ru at 2.73 Å", "Te2, Te4 and Te5": "3 Mo at 2.72 to 2.85 Å and 1 Ru at 2.70 to 2.78 Å", "Te3": "2 Ru at 2.64 and 2.65 Å and 1 Mo at 2.71 Å", "Te6": "3 Mo (2 at 2.72 and 1 at 2.74 Å)", "Te7": "2 Ru at 2.65 and 2.70 Å and 2 Mo at 2.70 and 2.83 Å", "Te8": "2 Ru at 2.70 and 2.79 Å and 2 Mo at 2.76 and 2.84 Å"}, "lowest_mixture_of_other_formulas": [{"formula": "Ru3Mo9Te16", "space_group": "P1", "share_of_atoms": 0.8, "formation_energy_eV_per_atom": -0.321, "structure_is_from": "the Materials Project"}, {"formula": "RuTe2", "space_group": "Pnnm", "share_of_atoms": 0.171, "formation_energy_eV_per_atom": -0.413, "structure_is_from": "the Materials Project"}, {"formula": "Mo", "share_of_atoms": 0.029}], "energy_above_that_mixture_meV_per_atom": 3}, "structure": {"cell": {"a": 7.051, "b": 7.095, "c": 7.111, "alpha": 92.85, "beta": 93.66, "gamma": 94.91}, "sites": [["Ru", "1a", 0, 0, 0], ["Ru", "1a", 0.13, 0.6917, 0.1632], ["Mo", "1a", 0.0845, 0.4937, 0.8184], ["Mo", "1a", 0.2976, 0.8293, 0.8626], ["Mo", "1a", 0.7915, 0.653, 0.9496], ["Mo", "1a", 0.9589, 0.7896, 0.6578], ["Te", "1a", 0.1654, 0.1287, 0.6881], ["Te", "1a", 0.2814, 0.6252, 0.522], ["Te", "1a", 0.33, 0.0272, 0.2009], ["Te", "1a", 0.4191, 0.5072, 0.0341], ["Te", "1a", 0.6686, 0.9776, 0.7855], ["Te", "1a", 0.7424, 0.4486, 0.6138], ["Te", "1a", 0.8242, 0.8535, 0.2853], ["Te", "1a", 0.9182, 0.3547, 0.1436]], "relaxed_in": "r²SCAN+rVV10", "before_relaxation": {"source": "a calculated one from the Materials Project", "space_group": "P1", "cell": {"a": 7.118, "b": 7.162, "c": 7.179, "alpha": 92.78, "beta": 93.5, "gamma": 94.62}, "sites": [["Ru", "1a", 0, 0, 0], ["Ru", "1a", 0.1319, 0.6928, 0.1606], ["Mo", "1a", 0.0873, 0.4985, 0.8176], ["Mo", "1a", 0.2969, 0.8311, 0.8609], ["Mo", "1a", 0.7955, 0.6556, 0.9498], ["Mo", "1a", 0.9604, 0.7931, 0.6597], ["Te", "1a", 0.163, 0.1303, 0.6916], ["Te", "1a", 0.2803, 0.6296, 0.5218], ["Te", "1a", 0.3272, 0.0251, 0.1961], ["Te", "1a", 0.4209, 0.5124, 0.0298], ["Te", "1a", 0.67, 0.9772, 0.7881], ["Te", "1a", 0.7486, 0.4553, 0.6166], ["Te", "1a", 0.8296, 0.8522, 0.2849], ["Te", "1a", 0.9227, 0.3577, 0.1397]]}}, "notes_on_the_results": {"notes": ["With a gap as narrow as this crystal's, r²SCAN+rVV10 can put the wrong valley lowest, as it does in Ge.", "Through its 5 Te, each Ru shares edges with 1 Ru and 4 Mo, and corners with 1 Ru (Ru–Te–Ru 130°) and 3 Mo. Through their 5 Te, Mo1 and Mo4 each share edges with 2 Ru and 3 Mo, and corners with 1 Ru and 3 Mo (Mo–Te–Mo 129 to 136°). Through their 5 Te, Mo2 and Mo3 each share edges with 2 Ru and 3 Mo, and corners with 2 Ru and 2 Mo (Mo–Te–Mo 129 to 136°).", "The crystal lies 34 meV per atom above another structure of this formula, one built by analogy with a form of RuMo₂Se₄, in space group P-1. That structure has a formation energy of −0.358 eV per atom and 25.2 Å³ per atom, and is listed with 14 atoms in its primitive cell. On its own mesh of k-points, that structure's gap is 0.2 eV in r²SCAN+rVV10 (a full calculation, which looks between those k-points, may find it up to 1 eV narrower, or closed).", "No moments survive from a start with parallel spins.", "The band gap is indirect, from Γ to the zone-boundary point k = (0, 0.5, −0.5). The least direct gap lies at a point near k = (0.06, −0.01, 0.03). Here k is in the reciprocal axes of the conventional cell.", "In r²SCAN+rVV10, a gap as narrow as this crystal's is often half the real one, or less."]}, "run_times": {"relaxation_and_ground_state": ["The learned potential PET-MAD, first guess at the structure, which DFT may not use (14 atoms): 12 s on 4 vCPUs (Intel Xeon).", "r²SCAN+rVV10 single point, 5 runs (14 atoms): from 22 s (36 k-points, light settings) to 73 s (36 k-points, spin-polarised) on 4 vCPUs, summing to 4.0 min.", "r²SCAN+rVV10 single point (14 atoms, 36 k-points, spin-polarised, light settings): 14 s on 16 vCPUs (AMD EPYC).", "r²SCAN+rVV10 relaxation (14 atoms, 54 k-points, 6 steps): 19 s on 16 vCPUs (AMD EPYC).", "r²SCAN+rVV10 single point with band energies (14 atoms, 90 k-points, bands at 214 k-points): 4 s on one H100 GPU.", "r²SCAN+rVV10 single point with band energies, 2 runs (14 atoms, 90 k-points): 57 s (bands at 15 k-points) and 88 s (bands at 39 k-points) on 4 vCPUs (Intel Xeon 6975P-C).", "r²SCAN+rVV10+SOC single point with band energies (14 atoms, 36 k-points, bands at 14 k-points): 5.8 min on 4 vCPUs (Intel Xeon Platinum 8175M).", "r²SCAN+rVV10+SOC single point with band energies (14 atoms, 36 k-points, with a search for the band edges over many further k-points): 32 s on 16 vCPUs (AMD EPYC).", "Together these used 67 vCPU-minutes and 4 s of an H100."]}}